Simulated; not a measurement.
{"formula": "NiCuSn4", "space_group": "P4/mmm", "property": "Bader charges", "method": {"name": "r²SCAN, with Bader's analysis of the density", "program": "our DFT code", "known_error": "In our tests on over 100 crystals, our DFT code's and VASP's mean charges of an element differed by 0.01 e in the median, and by about 0.3 e at most, in perchlorates, where our DFT code's match a calculation with all the electrons."}, "notes": ["A Bader charge is not an oxidation state: in a salt it's usually smaller, and in an alloy it also counts how the atoms share the space.", "Our own script averages the atoms' charges, and gives any maximum of the density on a bond between two like atoms of a non-metal or metalloid to those atoms.", "Electrons between the atoms, as in an electride, count as an atom's unless the density has a maximum there.", "The values leave out spin–orbit coupling.", "The remaining notes are on the crystal's structure and ground state.", "r²SCAN puts grey tin, the reference for Sn, about 0.1 eV per atom too far below white tin, the metal (against the real difference in Mehl et al., arXiv:2010.07168). So a metal's formation energy can be about 0.1 eV too high for each Sn atom, as our fit to measured intermetallics also finds, with a wide scatter. That changes its energy above the hull only where elemental Sn is a competing phase."], "values": {"mean_charges_e": {"Ni": -0.45, "Cu": -0.32, "Sn": 0.19}, "mean_basin_volumes_Å3": {"Ni": 15.3, "Cu": 15.5, "Sn": 23.9}}, "structure": {"cell": {"a": 4.468, "c": 6.337}, "sites": [["Ni", "1a", 0, 0, 0], ["Cu", "1d", 0.5, 0.5, 0.5], ["Sn", "4i", 0, 0.5, 0.2443]], "relaxed_in": "r²SCAN", "starting_structure": "a calculated one from the Alexandria database"}, "ground_state": {"method": "r²SCAN", "program": "our DFT code", "energy_above_hull_meV_per_atom": 69, "magnetic_order": "none"}, "run_times": {"this_property": ["Our DFT code, r²SCAN single point with Bader charges (6 atoms, 720 k-points): 20 s on 4 vCPUs (AMD EPYC)."]}}